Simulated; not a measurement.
{"formula": "GeSi", "space_group": "F-43m", "property": "a dopant's or impurity's charge states, levels and formation energy", "of": {"defect": "interstitial Cu"}, "series": ["Guests between the atoms in GeSi (F-43m)", "Cu between the atoms in different crystals"], "results": {"r²SCAN": {"method": {"name": "r²SCAN supercell at one k-point, searched from several starting structures in PBEsol, corrected for its size, and set against HSE06's band edges, with the energies of the states that are stable or nearly so from a larger supercell of 128 atoms at four k-points", "program": "VASP 6.6.1 for the supercells and the alignment of the band edges, and our DFT code for the host's permittivities, gap in HSE06 and competing phases, with our own scripts for the search, the relaxations and the size correction", "known_error": "As it's run here, against 10 measured levels of interstitials (all in Si or Ge), this method was 0.08 eV off on average, or 7% of the gap (18% at worst), where guessing mid-gap is 27% off. Any that it didn't find in the gap (2) count as at its edge. That passed our mark. The tests of the method as it's run here weren't blind: the calculation, and our rules for which values count, were refined after results on those cases had been seen, though nothing was fitted to them. Formation energies were checked only for 8 interstitial 3d metals in Si, and were 0.43 eV (16%) from measured ones on average, and mostly too low.", "formation_energies": "They are VASP's, all raised by 0.01 eV, which is our DFT code's difference from it on single points at a charge of +1, each with its own elements. That is because VASP's PAW files here are lighter."}, "values": {"host_band_gap_in_HSE06_eV": 1.09, "stable_charges": [1, 0], "transition_levels": [{"charges": "+1/0", "above_valence_band_eV": 0.9, "below_conduction_band_eV": 0.19, "kind": "probably a shallow donor"}], "formation_energy_with_fermi_level_at_valence_band_top_eV": {"+1": 1.32, "0": 2.22}, "formation_energy_with_fermi_level_in_mid_gap_eV": 1.87, "growth_for_these_energies": {"favours_the_defect": "most", "chemical_potentials_from_elements_at_0_K_eV": {"Cu": -0.1}, "in_equilibrium_with": ["the phases into which the crystal would decompose, in its place", "elemental Si", "solid Cu₄Si from our own calculations"]}, "unpaired_electrons": {"+1": 0, "0": 1}}, "bader_charges": {"method": "Bader's partition of r²SCAN's density in our DFT code, on VASP's structures and spins, in units of e. They are usually much smaller than formal charges.", "by_the_cell's_charge": {"+1": {"guest": 0.22, "nearest_neighbours": [{"element": "Ge", "count": 6, "mean_charge": -0.34, "in_the_perfect_crystal": -0.35}, {"element": "Si", "count": 4, "mean_charge": 0.23, "in_the_perfect_crystal": 0.35}]}, "0": {"guest": 0.03, "nearest_neighbours": [{"element": "Ge", "count": 6, "mean_charge": -0.34, "in_the_perfect_crystal": -0.35}, {"element": "Si", "count": 4, "mean_charge": 0.27, "in_the_perfect_crystal": 0.35}]}}}, "second_code": {"method": "Our DFT code repeated the stable states in r²SCAN as single points on VASP's structures and spins, with its own PAW files and its own energies of the elements. It then searched each for a lower electronic state, with the spin free and the atoms held. The structures, the band edges, any change in a larger supercell and any hydrogen-like estimate are taken from the first calculation, so those aren't checked.", "levels_above_valence_band": {"(+1/0)": {"VASP_eV": 0.9, "dft_eV": 0.89, "difference_as_percent_of_the_gap": -0.6}}, "formation_energy_from_the_elements_in_mid_gap": {"VASP_eV": 1.76, "dft_eV": 1.76, "difference_as_percent": 0.3}, "search_by_charge": {"+1": "It found no state more than 0.05 eV lower.", "0": "It found no state more than 0.05 eV lower."}}}, "HSE06": {"method": {"name": "HSE06 supercell at one k-point, with the atoms relaxed from where r²SCAN left them after a search in PBEsol, and corrected for its size, with r²SCAN's changes of energy in a larger supercell of 128 atoms at four k-points", "program": "Our DFT code, after the semilocal runs in VASP 6.6.1, with our own scripts for the search, the relaxations and the size correction", "known_error": "As it's run here, against 9 measured levels of interstitials (all in Si or Ge), this method was 0.13 eV off on average, or 12% of the gap (28% at worst), where guessing mid-gap is 26% off. Any that it didn't find in the gap (2) count as at its edge. That missed our pass mark, since it lacked over a fifth of the levels. It gave no value for 1 more. The tests of the method as it's run here weren't blind: the calculation, and our rules for which values count, were refined after results on those cases had been seen, though nothing was fitted to them."}, "values": {"host_band_gap_eV": 1.09, "stable_charges": [1, 0], "transition_levels": [{"charges": "+1/0", "above_valence_band_eV": 0.91, "below_conduction_band_eV": 0.18, "doubt": "One of its states may have a widely spread carrier, so it is less sure"}]}}, "DD-RSH-CAM": {"method": {"name": "DD-RSH-CAM supercell at one k-point, with the atoms relaxed from where r²SCAN left them after a search in PBEsol, and corrected for its size, with r²SCAN's changes of energy in a larger supercell of 128 atoms at four k-points", "program": "Our DFT code, after the semilocal runs in VASP 6.6.1, with our own scripts for the search, the relaxations and the size correction", "known_error": "As it's run here, against 9 measured levels of interstitials (all in Si or Ge), this method was 0.23 eV off on average, or 20% of the gap (54% at worst), and mostly too high, where guessing mid-gap is 26% off. Any that it didn't find in the gap (2) count as at its edge. That missed our pass mark, since it lacked over a fifth of the levels. It gave no value for 1 more. The tests of the method as it's run here weren't blind: the calculation, and our rules for which values count, were refined after results on those cases had been seen, though nothing was fitted to them."}, "values": {"host_band_gap_eV": 1.01, "stable_charges": [1, 0], "transition_levels": [{"charges": "+1/0", "above_valence_band_eV": 0.88, "below_conduction_band_eV": 0.12, "doubt": "One of its states may have a widely spread carrier, so it is less sure"}]}}}, "agreement": "The functionals r²SCAN, HSE06 and DD-RSH-CAM agree that this defect can turn positive (a donor level), and that it is stable at a charge of +1 and 0. A level counts here however deep it is, and needn't dope the crystal. The one level that can be compared is (+1/0): r²SCAN, HSE06 and DD-RSH-CAM put it 83%, 83% and 87% of the way up their gaps, and differ by 4% of the gap. These results aren't independent: the hybrids start from r²SCAN's structures and spins, or from each other's, and try no other charge, and r²SCAN takes HSE06's band edges.", "formation_energy_from_the_elements_in_mid_gap": {"about": "The guest comes from its element at 0 K, and any atom that it replaces returns to its own, so no compound limits their chemical potentials. The Fermi level is in the middle of HSE06's gap, and each method has its own lowest charge there. The elements have r²SCAN's structures and magnetic orders in each method, but for weak moments and moves worth under 0.05 eV, and any change that r²SCAN found in a larger supercell is added in each. Unless it's noted otherwise, the r²SCAN and rev-vdW-DF2 values are VASP's, shifted by our DFT code's difference from it on single points in r²SCAN. The HSE06 value comes from the same code and supercells as its levels, with no dispersion forces. The rev-vdW-DF2 value comes from single points in VASP on r²SCAN's structures and spins, at each charge within 0.5 eV of the lowest in r²SCAN. HSE06's and rev-vdW-DF2's formation energies haven't been checked against measurements.", "r²SCAN": {"program": "VASP, shifted towards our DFT code", "charge": 1, "energy_eV": 1.76}, "HSE06": {"program": "our DFT code", "charge": 1, "energy_eV": 1.56, "by_charge_with_fermi_level_at_valence_band_top_eV": {"+1": 1.02, "0": 1.93}}, "rev-vdW-DF2": {"program": "VASP, shifted towards our DFT code", "charge": 1, "energy_eV": 1.72}, "agreement": {"on_the_sign": "they agree", "spread_eV": 0.2, "spread_as_percent_of_the_mean_size": 12}}, "explaining_quantities": {"about": "These are for the first supercell, and the charges that came out stable, except those whose energy is only an estimate. Each functional relaxes from the last one's structure, and stops once it's predicted to gain under 8 meV more (16 in r²SCAN, after its first step), so distances may be a few hundredths of an Å off its own minimum, or still the last one's. One k-point can split bonds that should be equal, by as much as 6% for a soft centre in a narrow gap, and so a splitting of that size doesn't show a real distortion. A guest's move off its site may be false too. Orbitals are Kohn–Sham ones at the supercell's one k-point, which misses the band edges, and count from that functional's own valence-band top with no correction for the cell's charge, so they aren't transition levels. The nearest atoms needn't all be bonded.", "host_band_edges_on_r²SCAN's_structure_with_the_mean_potentials_aligned": {"r²SCAN": {"valence_band_top_eV": 0.0, "conduction_band_bottom_eV": 0.78}, "HSE06": {"valence_band_top_eV": -0.21, "conduction_band_bottom_eV": 0.89}}, "host_static_permittivity_in_r²SCAN_principal_values": [13.0, 13.0, 13.0], "r²SCAN": {"moments_and_shares": "within VASP's atomic spheres", "by_charge": {"+1": {"no_atom_moved_in_this_functional": true, "nearest_atoms_Å": {"Si": [2.41, 2.46, 2.47, 2.49], "Ge": [2.71, 2.74, 2.77, 2.83, 2.87, 2.9]}, "largest_move_of_a_host_atom_Å": 0.11, "the_cell's_moment_μB": 0, "highest_filled_orbital": {"eV": -0.21, "percent_on_the_guest": 2}, "lowest_empty_orbital": {"eV": 0.77, "percent_on_the_guest": 26}}, "0": {"no_atom_moved_in_this_functional": true, "nearest_atoms_Å": {"Si": [2.4, 2.43, 2.45, 2.47], "Ge": [2.72, 2.75, 2.78, 2.82, 2.85, 2.87]}, "largest_move_of_a_host_atom_Å": 0.08, "the_cell's_moment_μB": 1, "moment_on_the_guest_μB": 0.12, "highest_filled_orbital": {"eV": 0.71, "percent_on_the_guest": 26}, "lowest_empty_orbital": {"eV": 0.9, "percent_on_the_guest": 25}}}}, "HSE06": {"moments_and_shares": "Hirshfeld's and Voronoi's, in our DFT code", "by_charge": {"+1": {"nearest_atoms_Å": {"Si": [2.41, 2.46, 2.48, 2.5], "Ge": [2.72, 2.75, 2.78, 2.83, 2.86, 2.89]}, "largest_move_of_a_host_atom_Å": 0.1, "the_cell's_moment_μB": 0, "highest_filled_orbital": {"eV": -0.29, "percent_on_the_guest": 1}, "lowest_empty_orbital": {"eV": 1.22, "percent_on_the_guest": 14}}, "0": {"no_atom_moved_in_this_functional": true, "nearest_atoms_Å": {"Si": [2.4, 2.43, 2.45, 2.47], "Ge": [2.72, 2.75, 2.78, 2.82, 2.85, 2.87]}, "largest_move_of_a_host_atom_Å": 0.08, "the_cell's_moment_μB": 1, "moment_on_the_guest_μB": 0.12, "highest_filled_orbital": {"eV": 0.91, "percent_on_the_guest": 14}, "lowest_empty_orbital": {"eV": 1.32, "percent_on_the_guest": 12}}}}, "DD-RSH-CAM": {"moments_and_shares": "Hirshfeld's and Voronoi's, in our DFT code", "by_charge": {"+1": {"nearest_atoms_Å": {"Si": [2.42, 2.47, 2.49, 2.51], "Ge": [2.72, 2.76, 2.79, 2.83, 2.86, 2.89]}, "largest_move_of_a_host_atom_Å": 0.11, "the_cell's_moment_μB": 0, "highest_filled_orbital": {"eV": -0.27, "percent_on_the_guest": 1}, "lowest_empty_orbital": {"eV": 1.2, "percent_on_the_guest": 12}}, "0": {"nearest_atoms_Å": {"Si": [2.42, 2.45, 2.47, 2.48], "Ge": [2.74, 2.76, 2.79, 2.81, 2.84, 2.85]}, "largest_move_of_a_host_atom_Å": 0.09, "the_cell's_moment_μB": 1, "moment_on_the_guest_μB": 0.1, "highest_filled_orbital": {"eV": 0.87, "percent_on_the_guest": 12}, "lowest_empty_orbital": {"eV": 1.29, "percent_on_the_guest": 10}}}}}, "structure": {"host": {"relaxed_in": "r²SCAN", "relaxed_by": "our DFT code", "cell": {"a": 5.547}, "sites": [["Ge", "4a", 0, 0, 0], ["Si", "4c", 0.25, 0.25, 0.25]], "starting_structure": "a calculated one from the Materials Project"}, "defect_in_r²SCAN": {"supercell_vectors_Å": [[-8.32, 0.0, 8.32], [0.0, 8.32, 8.32], [-8.32, 8.32, 0.0]], "the_16_nearest_atoms_from_the_guest_by_charge_Å": {"+1": [["Si", -1.43, -1.35, -1.39], ["Si", 1.45, -1.32, 1.49], ["Si", 1.43, 1.5, -1.34], ["Si", -1.36, 1.49, 1.46], ["Ge", 0.02, -2.71, 0.05], ["Ge", 0.01, 0.08, -2.74], ["Ge", -2.77, 0.07, 0.04], ["Ge", 2.83, 0.09, 0.08], ["Ge", 0.04, 0.09, 2.87], ["Ge", 0.03, 2.9, 0.06], ["Si", 1.42, -4.07, -1.34], ["Si", 1.42, -1.3, -4.1], ["Si", -1.37, -4.07, 1.46], ["Si", -4.13, -1.3, 1.46], ["Si", -1.38, 1.5, -4.11], ["Si", 4.19, -1.29, -1.33]], "0": [["Si", -1.42, -1.35, -1.39], ["Si", 1.43, -1.32, 1.46], ["Si", 1.41, 1.48, -1.35], ["Si", -1.37, 1.47, 1.43], ["Ge", 0.01, -2.72, 0.04], ["Ge", 0.01, 0.06, -2.75], ["Ge", -2.78, 0.06, 0.04], ["Ge", 2.82, 0.07, 0.05], ["Ge", 0.02, 0.07, 2.85], ["Ge", 0.02, 2.87, 0.05], ["Si", 1.41, -4.08, -1.34], ["Si", -1.38, -4.08, 1.44], ["Si", 1.41, -1.31, -4.12], ["Si", 4.18, -1.31, -1.34], ["Si", -4.15, -1.31, 1.44], ["Si", -1.38, 1.48, -4.12]]}}}, "notes": {"on all the methods": ["Charges from +3 to −1 were calculated, in a supercell of 54 atoms whose images lie 11.8 Å apart. There, at one mean-value k-point, away from Γ, VASP relaxed 48 defect structures with PBEsol, and then, with r²SCAN, the best at each charge that the defect held. A relaxation stops, often at its first step in the second functional, once it is predicted to gain under 4 meV more in the first or 8 meV in the second (16 after its first step), and that gain is counted. One that runs out of steps may have up to 50 meV left. The size correction (after Kumagai and Oba) uses a static permittivity of 13.0. Of the structures in PBEsol, 36 began from random places, at charges of +1, 0 and −1. Where PBEsol left other forms near the best there, the lowest few were relaxed in r²SCAN too. That stage found no clearly lower state that is counted. Since the first supercell's size can decide between close structures, three more of them, at a charge of +1, were relaxed in r²SCAN in a larger one too. No clearly lower state came of that.", "Only its likeliest places and some random ones were calculated, so a lower one may have been missed.", "A guest that takes a host atom's site, and leaves that atom between the others, can count as this defect too, but the search often misses such forms. The values aren't compared with those of the two as separate defects, which may cost less.", "Only the nearest neighbours are listed, so longer bonds may be left out.", "Every value leaves out spin–orbit coupling, which in r²SCAN narrows the host's gap by 0.06 eV (7%).", "The host was relaxed with its symmetry kept. On a coarser k-mesh that both codes took, VASP's gap with the supercell's PAW files differs from our DFT code's in HSE06 by +0.009 eV (+0.9%), and in DD-RSH-CAM by +0.058 eV (+5.8%). The conduction-band bottom is set by our DFT code's gap, so depths below it from VASP's cells would change by as much against VASP's own.", "DD-RSH-CAM's share of exact exchange comes from the electronic permittivity in r²SCAN, and wasn't made self-consistent. Fitted to the screening in the random-phase approximation on r²SCAN's bands, its inverse range is 1.22 Å⁻¹.", "The search can still miss a lower structure. In 91 settled defects of a random sample, twelve further random starting structures at each charge that they held lowered the least energy at some Fermi level by over 0.1 eV in 11, in r²SCAN's first supercell. The median of those falls was 0.4 eV (17% of the gap), and the largest 1.9 eV. Counting unstable charges too, 27 of 424 states fell by over 0.1 eV. This record's values include no such further random structures.", "To scale any error here, 0.1 eV is 9.1% of this crystal's gap in HSE06. The tests and other runs of ours that the methods' notes cite mostly used earlier builds of the programs."], "on r²SCAN": ["Aligned by the mean electrostatic potential, HSE06's valence-band top lies 0.21 eV below r²SCAN's, and its conduction-band bottom 0.11 eV above r²SCAN's, whose gap is 0.78 eV with the supercell's settings. Unless it is said below, a deep level stays put while those edges move, so its depth changes by that edge's shift.", "With r²SCAN, VASP also relaxed the states that are stable or nearly so in a larger supercell, of 128 atoms whose images lie 15.7 Å apart, and corrected them likewise. That changed their energies by +0.01 eV at +1, −0.03 eV at 0 and −0.13 eV at −1. In that cell they and the perfect crystal were last relaxed with four k-points in place of one, which by itself changed their energies by up to 0.01 eV, except that a state with a trapped or a widely spread carrier kept one, and takes that change from a state without it. The results include those changes, while the structures and the relaxation that follows a capture are the first cell's. Any other charge takes the change of the nearest one that was repeated. Counting from the valence-band top, the first cell alone gave (+1/0) at 0.93 eV.", "At a charge of 0 the electron has a wide orbital made of the band's own states, so that electron's energy is counted from the conduction-band bottom, and moves with it from r²SCAN to HSE06.", "At a charge of +1, it has 4 Si at 2.41 to 2.49 Å and 6 Ge at 2.71 to 2.90 Å. At a charge of 0, with one unpaired electron, it has 4 Si at 2.40 to 2.47 Å and 6 Ge at 2.72 to 2.87 Å.", "These energies put the crystal 14 meV per atom above its competing phases of other formulas, which is within the functional's error, so it is taken as level with them, which narrows the chemical potentials' range or fixes them. From its element at 0 K, whatever else that would form, it costs 0.10 eV less.", "The following capture's numbers are only for information, and aren't settled, since a carrier has a wide orbital, which so small a cell confines. At a charge of 0 the defect can capture a hole from the valence-band top, which frees 0.90 eV. The atoms then move, by 0.7 amu^½ Å in mass-weighted distance, and give 0.04 eV to phonons, so the emission peaks at 0.86 eV. They relax too little within the cell for the phonons' energy to be told from noise, but by a classical estimate the band is 0.11 eV wide at half its height at 300 K. As it came, that energy is 44 meV, for a Huang–Rhys factor of 1.0, which is only for information. The two states' parabolas cross 4.3 eV up, which is the classical barrier to capture without light. Any error in HSE06's gap passes into these energies.", "Where Cu has a partly filled d or f shell, its levels are less sure, since r²SCAN misplaces such a shell.", "With the Fermi level at the valence-band top, the formation energy is 3.40 eV at a charge of −1. By these runs that charge is never stable, and in a larger cell the defect may not keep it.", "The level (+1/0) is probably shallow, since nearly all of its depth is the correction for the cell's size.", "The chemical potentials rest on energies at 0 K in r²SCAN, by our DFT code, of the elements, the host and any competing phases, each relaxed within its symmetry and searched for lower magnetic states in small cells. Those phases were picked from lists of known and predicted crystals by earlier calculations and learned potentials' estimates, so one may have been missed. Unmeasured cells that seem to be only the host with a little of the guest weren't counted.", "The potentials depend on a compound of which our lists have no measured structure. If it isn't really so stable, the defect would usually cost less."], "on HSE06": ["Our DFT code then relaxed the perfect cell and three of the defect's structures in HSE06, on the same lattice. The perfect cell's atoms hardly moved. The valence-band top is the perfect cell's highest level, moved by HSE06's step from its k-point to the true top, and the gap of 1.1 eV is HSE06's by our DFT code.", "A carrier is widely spread in the hybrid. Such an electron's level is less sure, and for interstitial 3d metals in Si has come out too shallow.", "At each structure's end our DFT code searched for a lower electronic state, with the net spin free. The atoms were held in that search, so it can miss a state that is lower only once they have moved. For the states that count it found none more than 0.03 eV lower.", "With r²SCAN, VASP also relaxed the states that are stable or nearly so in a larger supercell, of 128 atoms whose images lie 15.7 Å apart, and corrected them likewise. That changed their energies by +0.01 eV at +1, −0.03 eV at 0 and −0.13 eV at −1. In that cell they and the perfect crystal were last relaxed with four k-points in place of one, which by itself changed their energies by up to 0.01 eV, except that a state with a trapped or a widely spread carrier kept one, and takes that change from a state without it. HSE06 wasn't run in that cell, and its energies at those charges are given the same changes. Any other charge takes the change of the nearest one that was repeated.", "As the Fermi level rises through the gap, the defect's charge goes from +1 to 0. (+1/0) lies 0.91 eV above the valence-band top and 0.18 eV below the conduction-band bottom. No negative state was found to be stable in the gap (though the crossing (0/−1) lies only 0.09 eV inside the conduction band).", "Counting from the valence-band top, the study from r²SCAN's energies, in the same gap, has (+1/0) at 0.90 eV.", "At a charge of +1, it has 4 Si at 2.41 to 2.50 Å and 6 Ge at 2.72 to 2.89 Å. At a charge of 0, with one unpaired electron and 34% of the atoms' spin on one Cu, two Si and two Ge, it has 4 Si at 2.40 to 2.47 Å and 6 Ge at 2.72 to 2.87 Å.", "The defect's own relaxation in HSE06 gained 0.01 eV at +1, 0.00 eV at 0 and 0.00 eV at −1. At a charge of 0 a carrier has a wide orbital, which in so small a cell gains up to 0.11 eV too much by exchange with itself, so it may be bound that much less.", "The following capture's numbers are only for information, and aren't settled, since a carrier has a wide orbital, which so small a cell confines. At a charge of 0 the defect can capture a hole from the valence-band top, which frees 0.91 eV. The atoms then move, by 0.6 amu^½ Å in mass-weighted distance, and give 0.05 eV to phonons, so the emission peaks at 0.86 eV. They relax too little within the cell for the phonons' energy to be told from noise, but by a classical estimate the band is 0.12 eV wide at half its height at 300 K. As it came, that energy is 45 meV, for a Huang–Rhys factor of 1.2, which is only for information. The two states' parabolas cross 3.4 eV up, which is the classical barrier to capture without light. Any error in HSE06's gap passes into these energies.", "Where Cu has a partly filled d or f shell, its levels are less sure, since its starting structures and spins come from semilocal functionals, and a hybrid too can misplace such a shell."], "on DD-RSH-CAM": ["Our DFT code then relaxed the perfect cell and three of the defect's structures in DD-RSH-CAM, on the same lattice. The perfect cell's atoms hardly moved. The valence-band top is the perfect cell's highest level, moved by DD-RSH-CAM's step from its k-point to the true top, and the gap of 1.0 eV is DD-RSH-CAM's by our DFT code. DD-RSH-CAM's share of exact exchange falls from 100% at short range to 8% at long range, which is the inverse of the crystal's electronic permittivity, and is half way between at 0.4 Å.", "A carrier is widely spread in the hybrid. Such an electron's level is less sure, and for interstitial 3d metals in Si has come out too shallow.", "At each structure's end our DFT code searched for a lower electronic state, with the net spin free. The atoms were held in that search, so it can miss a state that is lower only once they have moved. For the states that count it found none more than 0.03 eV lower.", "With r²SCAN, VASP also relaxed the states that are stable or nearly so in a larger supercell, of 128 atoms whose images lie 15.7 Å apart, and corrected them likewise. That changed their energies by +0.01 eV at +1, −0.03 eV at 0 and −0.13 eV at −1. In that cell they and the perfect crystal were last relaxed with four k-points in place of one, which by itself changed their energies by up to 0.01 eV, except that a state with a trapped or a widely spread carrier kept one, and takes that change from a state without it. DD-RSH-CAM wasn't run in that cell, and its energies at those charges are given the same changes. Any other charge takes the change of the nearest one that was repeated.", "As the Fermi level rises through the gap, the defect's charge goes from +1 to 0. (+1/0) lies 0.88 eV above the valence-band top and 0.12 eV below the conduction-band bottom. No negative state was found to be stable in the gap (though the crossing (0/−1) lies only 0.12 eV inside the conduction band).", "Counting from the valence-band top, the study from r²SCAN's energies, in HSE06's gap of 1.1 eV, has (+1/0) at 0.90 eV. That puts (+1/0) 0.19 eV below HSE06's conduction-band bottom.", "At a charge of +1, it has 4 Si at 2.42 to 2.51 Å and 6 Ge at 2.72 to 2.89 Å. At a charge of 0, with one unpaired electron and 31% of the atoms' spin on one Cu, two Ge and two Si, it has 4 Si at 2.42 to 2.48 Å and 6 Ge at 2.74 to 2.85 Å.", "The defect's own relaxation in DD-RSH-CAM gained 0.01 eV at +1, 0.01 eV at 0 and 0.02 eV at −1. At a charge of 0 a carrier has a wide orbital, which in so small a cell gains up to 0.14 eV too much by exchange with itself, so it may be bound that much less.", "Where Cu has a partly filled d or f shell, its levels are less sure, since its starting structures and spins come from semilocal functionals, and a hybrid too can misplace such a shell."]}, "run_times": ["HSE06 single point, with a search for lower states, in our DFT code, 2 runs (54 to 55 atoms): 10 to 13 s each on one H200.", "HSE06 relaxation, with a search for lower states, in our DFT code, 4 runs (54 to 55 atoms): 16 to 23 s each on one H200.", "HSE06 band edges of the host in our DFT code (2 atoms): 5 s on 16 vCPUs (AMD EPYC).", "DD-RSH-CAM single point, with a search for lower states, in our DFT code (54 atoms): 24 s on one H200.", "DD-RSH-CAM relaxation, with a search for lower states, in our DFT code, 4 runs (54 to 55 atoms): 18 to 34 s each on one H200.", "DD-RSH-CAM band edges of the host in our DFT code (2 atoms): 8 s on 16 vCPUs (AMD EPYC).", "HSE06 single point of a reference in our DFT code (1 atoms): 14 s on 8 vCPUs (AMD EPYC).", "r²SCAN single point, with a search for lower states, in our DFT code, 3 runs (54 to 55 atoms): 36 to 66 s each on 8 vCPUs (AMD EPYC).", "r²SCAN single point of a reference in our DFT code (1 atoms): 4 s on 8 vCPUs (AMD EPYC)."]}